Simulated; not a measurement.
{"fragment": "CH3NC(CH3)NCH", "formula": "C4H7N2", "face": "Ru(10-11)", "about": "Part of a network of reactions for the thermal atomic layer deposition of Ru on itself. The slab was cut from the crystal at rev-vdW-DF2's lattice (a = 2.711, c = 4.276 Å), and is 6.5 Å thick, with its lowest 50% of atoms held. In rev-vdW-DF2 its surface energy is 10% above that of the lowest face that was tried, (0001). In rev-vdW-DF2's tests of this slab with Cl, CO and an adatom, a finer k-mesh than the energies' moved an energy of adsorption by up to 0.02 eV (1.0%), a wider cell (where the site was the same) by 0.008 eV (0.4%), and more held layers by 0.09 eV (4.8%), where the percentages are of those energies' mean size.", "method": "Plane-wave PAW DFT. rev-vdW-DF2 made the structures and vibrations, from starts that learned potentials proposed, and r²SCAN+rVV10, optB88-vdW and RPBE are single points on those structures. optB88-vdW is close kin to rev-vdW-DF2, so their agreement shows little, and RPBE has no dispersion, so it binds large fragments too weakly. A star marks what is adsorbed. Each fragment is alone in its cell on a clean face, where a film that grows is crowded and rough. Energies are electronic, with no zero-point energy unless they say so. The slab is Ru56, with its lowest 28 atoms held, in a cell of 0.93 nm² by 25 Å, with a dipole correction. Its k-mesh is 2×2 shifted for structures and 3×3 for energies, which are extrapolated from a Gaussian smearing of 0.2 eV. Each energy had a search for lower electronic states. rev-vdW-DF2's also tested for a magnet, and the other methods have spin only where it found one. Free molecules and solids were relaxed in rev-vdW-DF2 too, in cells and meshes of their own, and each method has one cutoff for them and the slab. Atoms count as bonded within 1.22 times the sum of their covalent radii plus 0.1 Å, and hollows of different stacking aren't told apart. Wavenumbers are with the slab held still, so by the reduced mass the stretch of a bond to one of its atoms is too low, by up to about half where that atom is much the lighter.", "search": "The learned potential PET-MAD relaxed 112 starts, which were made by docking it at random sites. It then tried 96 changes to the lowest. Another learned potential relaxed 144 more starts. DFT relaxed 3 of the proposed structures.", "known_errors": ["Against 9 binding energies of H, O and small molecules on Ru, Rh and Ir, derived from measurements, the mean absolute error was 0.33 eV (29% of the mean size) in rev-vdW-DF2, 0.49 (43%) in r²SCAN+rVV10, 0.33 (29%) in optB88-vdW and 0.29 (25%) in RPBE. In rev-vdW-DF2, all of them were too strong. RPBE's error is mostly that of NH₃ and two alkanes, which it binds too weakly or not at all. In rev-vdW-DF2, 7 differences between them of over 0.2 eV (0.61 on average) were 25% off, and 100% had the right sign. So rev-vdW-DF2 missed our pass mark (0.2 eV and 25%, with differences under 50% off and 85% right in sign). Trends between faces are barely tested. No measured case had a halogen, a precursor or a large ligand, or was on Mo or a compound.", "A random 75 early fragments were searched again, about three times as hard and from another seed. In rev-vdW-DF2 that found a state over 0.1 eV lower (3% of a mean formation energy) in 6 of them, by at most 0.8 eV. The larger ones among them had had about 50 to 65 starts on PET-MAD, where later ones have 112."], "first_starts_that_became_something_else_on_PET-MAD": {"CH3NC(CH3)NC* + H*": 1}, "formation_energy_eV": {"reaction": "4 CH4(g) + 2 NH3(g) → CH3NC(CH3)NCH* + 7.5 H2(g)", "rev-vdW-DF2": 2.45, "r²SCAN+rVV10": 2.93, "optB88-vdW": 2.44, "RPBE": 4.68, "range": "2.24 eV, 72% of their mean size (0.49 eV without RPBE)", "signs": "agree"}, "in_rev-vdW-DF2": {"bonded": "C to 2 Ru; N to 2 Ru; N to 1 Ru", "bonds_to_the_slab_Å": {"C1–Ru(s)": [2.09, 2.09], "N3–Ru(s)": [2.14, 2.14], "N9–Ru(s)": [2.07]}, "own_bonds_Å": {"C1–N3": 1.42, "N3–C4": 1.38, "C4–C5": 1.49, "C4–N9": 1.32, "N9–C10": 1.46}, "bader_charge_e": -0.67, "bader_charges_e": {"C1": 0.02, "N3": -1.12, "C4": 0.98, "C5": 0.02, "N9": -1.1, "C10": 0.33}, "work_function_eV": {"clean": 5.2, "with_it": 3.8}, "d_band_centre_of_the_bonded_atoms_when_clean_eV": -1.38, "largest_move_of_a_slab_atom_Å": 0.11, "wavenumbers_cm-1": "37 90 126 147 148 228 234 282 336 349 414 471 519 565 635 643 813 933 1000 1029 1072 1121 1151 1160 1293 1351 1379 1407 1421 1438 1445 1505 2913 2932 2941 2975 2987 3028 3069", "poses_and_their_eV_above_it_on_the_structures_mesh": [["C to 2 Ru; N to 2 Ru; N to 1 Ru", 0.0], ["C to 2 Ru; N to 2 Ru (×2); C to 1 Ru", 0.13], ["C to 2 Ru; N to 2 Ru (×2); C to 1 Ru", 0.24]], "structure_Å": "C1 0.00 0.00 1.40; H2 -0.44 0.01 2.41; N3 1.42 0.00 1.35; C4 2.30 -0.02 2.41; C5 1.75 -0.05 3.80; H6 1.12 0.84 3.98; H7 2.54 -0.08 4.55; H8 1.10 -0.94 3.93; N9 3.58 -0.01 2.10; C10 4.60 -0.03 3.14; H11 4.54 -0.95 3.74; H12 4.52 0.85 3.80; H13 5.58 0.00 2.65; Ru(s) -0.83 -1.40 0.08; Ru(s) -0.83 1.40 0.08; Ru(s) 1.82 1.35 -0.27; Ru(s) 1.82 -1.35 -0.27; Ru(s) 4.09 0.00 0.09"}, "run_times": ["a search for a fragment's poses with the learned potential PET-MAD (69 atoms): 774 s on 16 vCPUs (Intel Xeon).", "relaxations with a learned potential, and not DFT (69 atoms): 28 s on one shared H100.", "rev-vdW-DF2 relaxation of a slab, 4 runs (56 to 69 atoms): 27 to 286 s each on 16 vCPUs (AMD EPYC, Intel Xeon).", "rev-vdW-DF2 single point on a slab, with a search for lower electronic states, 3 runs (56 to 69 atoms): 19 to 386 s each on 16 vCPUs (AMD EPYC).", "r²SCAN+rVV10 single point on a slab, with a search for lower electronic states, 2 runs (56 to 69 atoms): 107 to 151 s each on 16 vCPUs (AMD EPYC).", "optB88-vdW single point on a slab, with a search for lower electronic states, 2 runs (56 to 69 atoms): 63 to 68 s each on 16 vCPUs (Intel Xeon).", "RPBE single point on a slab, with a search for lower electronic states, 2 runs (56 to 69 atoms): 29 to 46 s each on 16 vCPUs (AMD EPYC).", "rev-vdW-DF2 force constants of an adsorbate by finite differences in the DFT code, 3 runs (69 atoms): 269 to 623 s each on 16 vCPUs (AMD EPYC, Intel Xeon)."]}